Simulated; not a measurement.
{"formula": "Bi2Mo3O12", "space_group": "P2_1/c", "property": "the electronic and static permittivities, Born charges and optical vibrations at Γ", "method": {"name": "the dielectric response, starting from the crystal as relaxed in r²SCAN+D4", "program": "our DFT code", "run_in": "r²SCAN+D4", "as_run": ["Our DFT code calculated the response to a field by perturbation theory in r²SCAN, and the vibrations at Γ from displacements in r²SCAN+D4, for the relaxed crystal."], "by_quantity": ["birefringence: r²SCAN, of the electrons alone, at long wavelengths; in size", "electronic permittivity: r²SCAN", "refractive index: r²SCAN, of the electrons alone, at long wavelengths"], "in_general": "Perturbation theory gives the electronic permittivity and, except in most magnets, the Born charges. Where it can't take the ground state's functional, another stands in. Harmonic vibrations give the ions' part. Against measurements, r²SCAN's electronic permittivity was typically 5% off (HSE06's 2%), at worst 31% high or 66% low, and the top frequency 3%. Across 120 crystals, r²SCAN's static permittivity was typically 4% off below 20, and 21% above. Our DFT code gives the electrons' response and force constants. A repeat uses VASP. Our own scripts take slopes where runs give only forces or Berry phases, impose symmetry and sum rules, find the modes, and apply Gonze and Lee's formulas."}, "notes": ["Our DFT code calculated the response to a field by perturbation theory in r²SCAN, and the vibrations at Γ from displacements in r²SCAN+D4, for the relaxed crystal."], "values": {"electronic_permittivity": "5.15 (in r²SCAN)", "static_permittivity": 25.4, "refractive_index": "2.27 (in r²SCAN)", "birefringence": "0.15 (in r²SCAN)", "lowest_optical_vibration_at_Γ_in_cm⁻¹": 41, "highest_vibration_at_Γ_without_the_longitudinal_shift_in_cm⁻¹": 984, "highest_vibration_at_Γ_with_the_longitudinal_shift_in_cm⁻¹": 984}, "structure": {"cell": {"a": 7.686, "b": 11.41, "c": 11.874, "beta": 114.84}, "sites": [["Bi", "4e", 0.0924, 0.1292, 0.4208], ["Bi", "4e", 0.2644, 0.6333, 0.7585], ["Mo", "4e", 0.044, 0.6141, 0.4187], ["Mo", "4e", 0.2599, 0.1312, 0.8001], ["Mo", "4e", 0.4239, 0.6501, 0.1076], ["O", "4e", 0.0447, 0.2082, 0.8003], ["O", "4e", 0.0607, 0.0532, 0.2403], ["O", "4e", 0.1294, 0.2108, 0.0801], ["O", "4e", 0.1352, 0.5497, 0.578], ["O", "4e", 0.1556, 0.057, 0.6585], ["O", "4e", 0.2216, 0.6959, 0.1493], ["O", "4e", 0.2325, 0.7057, 0.4326], ["O", "4e", 0.2954, 0.5588, 0.979], ["O", "4e", 0.305, 0.0277, 0.9117], ["O", "4e", 0.3773, 0.2072, 0.4302], ["O", "4e", 0.4551, 0.0506, 0.278], ["O", "4e", 0.4873, 0.185, 0.7963]], "relaxed_in": "r²SCAN+D4", "starting_structure": "a calculated one from the Materials Project"}, "notes_on_the_results": {"notes": ["Electronic permittivity ε∞, with the ions held: 4.88 along b, and from 5.02 to 5.56 in the plane of a and c, with a mean of 5.15. Well below the gap and above the vibrations, the mean gives a refractive index of 2.270, and the birefringence is 0.150.", "Born charges in e, as means over directions, with their range over an element's sites: Bi +5.27 to +5.54, Mo +5.16 to +6.04, O −2.89 to −1.34.", "Static permittivity, with the ions free and the cell held: 20.9 along b, and from 18.6 to 36.7 in the plane of a and c, with a mean of 25.4. Of the 20.3 that the ions add to the mean, 3.85 comes from the vibration at 96 cm⁻¹ (kinetic energy 38% Bi, 32% Mo and 30% O). The lowest vibration that adds 0.1 or more is at 41 cm⁻¹ (59% Bi, 23% Mo and 17% O), and adds 0.21. The polar vibrations' mean frequency, weighted by what each adds and taken over inverse squares, is 103 cm⁻¹.", "Optical vibrations at Γ, without the longitudinal shift, run from 41 to 984 cm⁻¹, and number 201. The lowest one's kinetic energy is 66% Bi, 19% Mo and 15% O, and the highest one's 87% O and 13% Mo. With the field that a long polar wave brings, the polar vibrations reach 981 cm⁻¹ at most, so the highest frequency is still the 984 of one that isn't polar."]}, "run_times": {"this_calculation": ["Our DFT code, r²SCAN+D4 finite-difference Γ-point phonons with their ground state (68 atoms, 20 k-points): 34 min on 16 vCPUs (AMD EPYC).", "Our DFT code, r²SCAN DFPT permittivity and Born charges with their ground state (68 atoms, 20 k-points, further k-points of its own for the field's response): 81 s on 16 vCPUs (AMD EPYC).", "Together these used 9.4 vCPU-hours."]}}